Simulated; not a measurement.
{"formula": "AgRhO2", "space_group": "R-3m", "property": "point defect", "of": {"defect": "Ag vacancy"}, "method": {"name": "HSE06 supercell at one k-point, with the atoms held where r²SCAN left them after a search in PBEsol, and corrected for its size", "program": "VASP 6.6.1, with our DFT code for the band gap and the permittivities, and pydefect 0.10.1 for the correction", "known_error": "This sort of defect wasn't checked systematically, but donors' levels deeper than 0.1 eV were 0.3 eV from measured ones on average, and anion vacancies' 0.5 eV."}, "notes": ["Charges from +1 to −1 were calculated, in a supercell of 72 atoms whose images lie 9.9 Å apart. There, at one mean-value k-point, away from Γ, VASP relaxed eight defect structures with PBEsol, and then, with r²SCAN, the best at each charge that the defect held. A relaxation stops, often at its first step in the second functional, once it is predicted to gain under 4 meV more in the first or 8 meV in the second, and that gain is counted. One that runs out of steps may have up to 50 meV left. The size correction (after Kumagai and Oba) uses a static permittivity of 11.8 to 12.4 by axis.", "This method has missed carriers that trap themselves on low-spin Co in its oxides, so it may miss one on Rh here, and a level near a band edge may in truth be deeper.", "The remaining notes are on the crystal's structure and ground state.", "r²SCAN puts Cu's and Ag's filled d levels too high, so such a compound's gap is typically 0.8 to 1.5 eV too narrow, and can close."], "caution": "Some of these results are doubtful; see the notes after them.", "structure": {"cell": {"a": 3.075, "c": 18.684}, "sites": [["Ag", "3a", 0, 0, 0], ["Rh", "3b", 0, 0, 0.5], ["O", "6c", 0, 0, 0.1126]], "relaxed_in": "r²SCAN", "starting_structure": "a calculated one from the Materials Project"}, "values": {"host_band_gap_eV": 2.11, "stable_charges": [0, -1], "transition_levels": [{"charges": "0/-1", "above_valence_band_eV": null, "below_conduction_band_eV": null}]}, "ground_state": {"method": "r²SCAN", "program": "our DFT code", "energy_above_hull_meV_per_atom": 0, "magnetic_order": "none"}, "notes_on_the_results": {"notes": ["VASP then ran HSE06 on three of the defect's structures and on the perfect cell, with the atoms held. Those are the states that were stable in r²SCAN or might become so, and the hybrid hasn't tested any other charge. The valence-band top is the perfect cell's highest level, moved by r²SCAN's step from its k-point to the true top, and the gap of 2.1 eV is HSE06's by our DFT code.", "A carrier that is widely spread in r²SCAN isn't shown to be localised in the hybrid. In so small a cell its exchange with itself and the size correction then make its level too deep, so that isn't settled. In our tests such acceptors came out 0.15 to 0.35 eV deeper than measured.", "As the Fermi level rises through the gap, the defect's charge goes from 0 to −1. (0/−1) isn't settled, and came out 0.46 eV above the valence-band top and 1.65 eV below the conduction-band bottom. No positive state was found to be stable in the gap (though the crossing (+1/0) lies only 0.01 eV inside the valence band).", "Counting from the valence-band top, the study from r²SCAN's energies, in the same gap, has (0/−1) at 0.20 eV. Not all of that study's levels are settled.", "At a charge of −1, its 2 nearest O (at first 2.10 Å away) move by under 0.05 Å on average. At a charge of 0, with one unpaired electron and 59% of the atoms' spin on two O and three Rh, its 2 nearest O (at first 2.10 Å away) move about 0.05 Å outwards."]}, "run_times": {"this_property": ["Our DFT code, r²SCAN single point (4 atoms, 256 k-points): 4 s on 4 vCPUs (AMD EPYC).", "Our DFT code, HSE06 single point with band energies (4 atoms, 432 k-points, bands at 4 k-points): 52 s on 16 vCPUs (AMD EPYC).", "Our DFT code, r²SCAN single point with band energies (4 atoms, 432 k-points, bands at 4 k-points): 4 s on 4 vCPUs (AMD EPYC).", "Our DFT code, r²SCAN DFPT Γ-point phonons, permittivity and Born charges with their ground state (4 atoms, 400 k-points, further k-points of its own for the field's response): 33 s on 4 vCPUs (Intel Xeon).", "pydefect, finite-size charge corrections, 10 runs: 2 to 3 s each on 4 vCPUs, summing to 28 s.", "Its runs, timed or not, include those on the perfect crystal, and the semilocal search for the defect's structures."]}}